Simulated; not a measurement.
{"formula": "Ca2As2O7", "space_group": "C2/m", "property": "Seebeck coefficient against doping and temperature", "of": {"carriers": "holes"}, "method": {"name": "Boltzmann equation at a constant relaxation time, on r²SCAN's bands with spin–orbit coupling", "program": "The DFT code and BoltzTraP2 26.3.1"}, "notes": ["BoltzTraP2 interpolated the bands from 174 k-points that symmetry leaves distinct, and misses further points near the edges by about 1 meV.", "Each mass is that of one parabolic band with as many holes and the same conductivity or Seebeck coefficient.", "The values without an axis are for grains of all orientations side by side. In so low a symmetry the axes are the conductivity's principal ones, which are found anew at each doping and temperature.", "While one sign of carrier conducts, the coefficient depends on how the relaxation time changes with energy, and not on its length. The second set of values has scattering in proportion to the density of states, which in doped crystals missed measurements by more, nearly always falling short, and sometimes had the wrong sign.", "Doping only moves the Fermi level in the static crystal's bands, which is crude at 10²¹ per cm³. Phonon drag and polarons are left out, and whether the crystal can be so doped or so heated isn't calculated.", "The remaining notes are on the crystal's structure and ground state.", "A real form can lie above another if it is made at high pressure or temperature. DFT can also misrank two forms, as r²SCAN puts rutile above anatase, and hcp Co above bcc.", "The gap in r²SCAN is typically 20 to 30% too narrow, by our tests."], "caution": "Some of these results are doubtful; see the notes after them.", "values": {"net_doping_per_cm3": [1e+18, 1e+19, 1e+20, 1e+21], "seebeck_coefficient_microvolt_per_K": {"300 K": [719, 521, 325, 146], "600 K": [804, 606, 408, 214], "900 K": [846, 647, 449, 252]}, "seebeck_coefficient_with_scattering_by_density_of_states_microvolt_per_K": {"300 K": [638, 440, 247, 79], "600 K": [739, 541, 343, 153], "900 K": [794, 596, 398, 202]}, "seebeck_coefficient_by_axis_microvolt_per_K": {"best conducting": {"300 K": [729, 531, 337, 164], "600 K": [817, 619, 421, 224], "900 K": [849, 651, 452, 254]}, "second": {"300 K": [698, 500, 305, 128], "600 K": [784, 586, 388, 195], "900 K": [854, 656, 458, 263]}, "third": {"300 K": [729, 530, 331, 136], "600 K": [802, 604, 406, 215], "900 K": [831, 633, 434, 238]}}, "conductivity_over_relaxation_time_1e18_per_ohm_m_s": {"300 K": [0.0085, 0.085, 0.84, 7.5], "600 K": [0.0056, 0.056, 0.55, 5.0], "900 K": [0.0039, 0.039, 0.38, 3.6]}, "conductivity_over_relaxation_time_by_axis_1e18_per_ohm_m_s": {"best conducting": {"300 K": [0.01, 0.1, 1.0, 9.9], "600 K": [0.0076, 0.076, 0.76, 7.2], "900 K": [0.0055, 0.055, 0.54, 5.2]}, "second": {"300 K": [0.0085, 0.084, 0.82, 6.6], "600 K": [0.0047, 0.047, 0.46, 4.0], "900 K": [0.0031, 0.031, 0.31, 2.9]}, "third": {"300 K": [0.0069, 0.069, 0.68, 5.9], "600 K": [0.0044, 0.044, 0.44, 3.9], "900 K": [0.003, 0.03, 0.29, 2.7]}}, "fermi_level_below_the_valence_band_top_eV": {"300 K": [-0.15, -0.09, -0.03, 0.05], "600 K": [-0.37, -0.25, -0.13, 0.0], "900 K": [-0.62, -0.44, -0.26, -0.07]}, "conductivity_mass_in_electron_masses": {"300 K": [3.3, 3.3, 3.3, 3.8], "600 K": [5.1, 5.1, 5.1, 5.6], "900 K": [7.3, 7.3, 7.4, 7.8]}, "seebeck_mass_in_electron_masses": {"300 K": [5.7, 5.7, 5.8, 5.9], "600 K": [5.5, 5.5, 5.5, 5.4], "900 K": [5.1, 5.1, 5.1, 5.0]}, "highest_power_factor_over_relaxation_time_1e10_W_per_m_K2_s": {"300 K": 16, "600 K": 23, "900 K": 23}, "doping_at_that_power_factor_per_cm3": {"300 K": 8e+20, "600 K": 1e+21, "900 K": 1e+21}, "seebeck_coefficient_at_that_power_factor_microvolt_per_K": {"300 K": 159, "600 K": 214, "900 K": 252}, "gap_of_these_bands_eV": 4.47}, "structure": {"cell": {"a": 7.064, "b": 9.321, "c": 4.909, "beta": 101.5}, "sites": [["Ca", "4g", 0, 0.3067, 0], ["As", "4i", 0.226, 0, 0.4092], ["O", "2c", 0, 0, 0.5], ["O", "4i", 0.381, 0, 0.7135], ["O", "8j", 0.2341, 0.1494, 0.2237]], "relaxed_in": "r²SCAN", "starting_structure": "a calculated one from the Materials Project"}, "ground_state": {"method": "r²SCAN", "program": "dft", "energy_above_hull_meV_per_atom": 9, "magnetic_order": "none"}, "notes_on_the_results": {"notes": ["The bands have a gap of 4.47 eV, against a gap of 4.47 eV without spin–orbit coupling.", "Within 0.3 eV of their top, the valence bands have maxima at the zone-boundary point k = (0, 0, 0.5) (one valley), at Γ (one valley, 0.01 eV lower), at a point near k = (0.04, 0.01, 0.3) (2 valleys, 0.13 eV lower), at the zone-boundary point k = (0, 1, 0.5) (one valley, 0.20 eV lower) and further off at other points. Here k is in the reciprocal axes of the conventional cell. Valleys with a barrier of under 15 meV between them count as one.", "The highest power factor is sought among the dopings of 10¹⁷ to 10²¹ per cm³ that give the coefficient the carriers' own sign, and leave the Fermi level within 0.5 eV of the gap. At 600 and 900 K it is still rising at one of those limits.", "The remaining notes are on the crystal's structure and ground state.", "The crystal lies 9 meV per atom above another structure of this formula, one built by analogy with a form of Ca₂V₂O₇, in space group P-1."], "on_the_method": {"known_error": "In our only tests with gaps over 1 eV in r²SCAN, on three oxides and TiCoSb, whose gaps reach 2.2 eV, it fell short of all 14 measured coefficients, typically by a third."}}, "run_times": {"this_property": ["r²SCAN+SOC single point with band energies, 3 runs (11 atoms, 60 k-points): from 13 s (bands at 33 k-points) to 24 s (bands at 84 k-points) on 16 vCPUs (AMD EPYC), summing to 55 s.", "BoltzTraP2, band interpolation and Boltzmann transport (11 atoms, 10 bands, 174 irreducible k-points): 6 s on 4 vCPUs (AMD EPYC).", "BoltzTraP2, band interpolation and search for valleys (11 atoms, 10 bands, 174 irreducible k-points): 3 s on 4 vCPUs (AMD EPYC).", "Together these used 15 vCPU-minutes."]}}